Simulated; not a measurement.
{"formula": "HoCo2Si2", "space_group": "I4/mmm", "property": "surface energy and work function", "of": {"face": "(1 0 3)", "termination": "Co, with Si at 0.34 Å beneath it as cut"}, "method": {"name": "r²SCAN on a slab", "program": "our DFT code", "known_error": "In our r²SCAN tests, work functions were 0.2 eV too low on average and up to 0.7 (37 faces of 16 crystals), and five elements' mean surface energies within 21% of measurement; compounds' are untested."}, "notes": ["The slab has no spin, so any moment that Co would take up at the face is left out.", "The surface stress is rough: in our test on one face of a metal, it went from 0.8 to 1.9 N/m with the mesh and the thickness.", "The slab is bare and stoichiometric. A learned potential (PET-OMat) chose its cut and starting positions, from which r²SCAN relaxed it. A reconstruction may have been missed, and no other thickness was tried.", "The remaining notes are on the crystal's structure and ground state.", "Ho is calculated as trivalent, with its 4f electrons held in the core, so their moment and levels are left out. Its PAW file is pslibrary's, regenerated with an added f projector that was set by agreement with VASP."], "structure": {"cell": {"a": 3.836, "c": 9.68}, "sites": [["Ho", "2a", 0, 0, 0], ["Co", "4d", 0, 0.5, 0.25], ["Si", "4e", 0, 0, 0.3713]], "relaxed_in": "r²SCAN", "starting_structure": "a calculated one from the Materials Project", "slab": {"atoms": 30, "thickness_A": 14.8, "surface_cell": {"a": 3.84, "b": 7.76, "gamma": 104.3}}}, "values": {"surface_energy_J_per_m2": 1.98, "work_function_eV": 4.19, "tensile_surface_stress_averaged_over_directions_N_per_m": -0.1, "outer_atoms_move_out_from_slab_middle_A": {"Co": -0.26}}, "ground_state": {"method": "r²SCAN", "program": "our DFT code", "energy_above_hull_meV_per_atom": 0, "magnetic_order_without_4f_moments": "none"}, "notes_on_the_results": {"notes": ["The cut breaks 20.8 Ho–Co (3.09 Å), 13.9 Ho–Si (2.99 Å), 6.9 Co–Co (2.71 Å), 6.9 Co–Si (2.25 Å) and 3.5 Si–Si (2.49 Å) bonds per nm², for the two new faces together."]}, "run_times": {"this_property": ["The learned potential PET-OMat, first guess at the structure, which DFT may not use (5 atoms): 8 s on 4 vCPUs (AMD EPYC).", "The learned potential PET-OMat, screening and relaxations of candidate slabs, 3 runs (at most 112 atoms): from 41 s (1 face) to 90 s (13 faces) on 16 vCPUs, summing to 3.1 min.", "Our DFT code, r²SCAN relaxation in a fixed cell, 3 runs (cell with vacuum, 5 steps): from 36 s (15 atoms, 100 k-points) to 4.9 min (30 atoms, 50 k-points) on 4 vCPUs, summing to 6.8 min.", "Our DFT code, r²SCAN relaxation in a fixed cell, 2 runs (cell with vacuum, 5 steps): 38 s (20 atoms, 100 k-points) and 67 s (40 atoms, 40 k-points) on 16 vCPUs (AMD EPYC).", "Our DFT code, r²SCAN single point, 4 runs: from 26 s (5 atoms, 3,150 k-points) to 57 s (5 atoms, 4,275 k-points) on 4 vCPUs, summing to 2.6 min.", "Our DFT code, r²SCAN single point, 6 runs: from 23 s (10 atoms, 1,680 k-points) to 99 s (40 atoms, 90 k-points, cell with vacuum) on 16 vCPUs (AMD EPYC), summing to 5.3 min.", "Together these used 3.3 vCPU-hours.", "These runs were for 5 cuts of its faces together."]}}